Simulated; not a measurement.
{"formula": "Sr2Au5Ga2", "space_group": "P4/mmm", "property": "plasma frequency and Fermi velocity", "method": {"name": "r²SCAN", "program": "The DFT code and BoltzTraP2 26.3.1", "known_error": "In our tests on 28 metals, its plasma frequencies missed the measured ones by 13% in the median and were mostly too high, most of all in the magnets Fe and FeSn, at 1.7 and 2.6 times the measured."}, "notes": ["BoltzTraP2 interpolated the bands from 256 irreducible k-points. The sums over the Fermi surface are at 300 K, without spin–orbit coupling. The plasma frequency is Drude's, unscreened. All electrons are taken to have one mean free path λ, which isn't calculated. Correlations that make electrons heavier are left out."], "structure": {"cell": {"a": 4.685, "c": 8.924}, "sites": [["Sr", "1a", 0, 0, 0], ["Sr", "1b", 0, 0, 0.5], ["Au", "1c", 0.5, 0.5, 0], ["Au", "4i", 0, 0.5, 0.2338], ["Ga", "2h", 0.5, 0.5, 0.3535]], "relaxed_in": "r²SCAN", "starting_structure": "a calculated one from the Alexandria database"}, "values": {"plasma_frequency_eV": 5.23, "rms_fermi_velocity_1e5_m_per_s": 8.35, "resistivity_times_mean_free_path_1e-16_ohm_m2": 16.4, "lowest_plasma_frequency_eV": 4.7, "highest_plasma_frequency_eV": 5.48, "resistivity_times_mean_free_path_along_best_axis_1e-16_ohm_m2": 15.2, "resistivity_times_mean_free_path_along_worst_axis_1e-16_ohm_m2": 19.6}, "ground_state": {"method": "r²SCAN", "program": "dft", "energy_above_hull_meV_per_atom": 83, "magnetic_order": "none"}, "notes_on_the_results": {"notes": ["The plasma frequency is 5.48 eV in the ab plane and 4.70 along c, with a root mean square of 5.23. On their own k-mesh, these sums have 0.33 states per eV and atom at the Fermi level.", "The resistivity times λ is 15.2 × 10⁻¹⁶ Ω m² in the ab plane and 19.6 along c, with a harmonic mean of 16.4."]}, "run_times": {"this_property": ["r²SCAN single point with band energies, 2 runs (9 atoms, 216 k-points): 17 s (bands at 50 k-points) and 27 s (bands at 108 k-points) on 4 vCPUs (AMD EPYC).", "r²SCAN single point with band energies, 3 runs (9 atoms, 216 k-points): from 19 s (bands at 320 k-points) to 34 s (bands at 256 k-points) on 16 vCPUs (AMD EPYC), summing to 76 s.", "BoltzTraP2, band interpolation and Boltzmann transport, 3 runs (9 atoms, 7 bands): from 12 s (50 irreducible k-points) to 18 s (256 irreducible k-points) on 4 vCPUs, summing to 42 s.", "Together these used 26 vCPU-minutes."]}}